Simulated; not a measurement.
{"material": "amorphous SiO₂/largely crystalline HfO₂ with an oxide layer of 75% Sn and 25% C", "family": "dipole layers between amorphous silica and largely crystalline hafnia", "design": {"dopant": "C", "codopant": "Sn", "share": 75}, "added_cations_1e14_per_cm2": {"C": 1.81, "Sn": 5.44}, "method": "Learned potentials made this structure. NEP89 quenched the two films, and PET-MAD relaxed them, and then, with every mass set to 25 u, melted the middle of the stack at 5000 K, held it at 3200 K for 4.5 ps, cooled it to 1400 K in 9 ps and then to 100 K, and relaxed it. r²SCAN at 500 eV (PAW, Γ point, dipole correction) then relaxed it for up to 12 steps, towards 0.12 eV/Å. Atoms tagged 0 stayed where the potentials put them, and those tagged 2 moved as one body. The undoped stacks' and crystalline oxides' values were calculated beforehand in the DFT code, with the same PAW files. A threshold shift is the vacuum step of a blank, which is the same stack with a layer of HfO₂, less this stack's. In trials with C alone, no chain of bonds joined the silica to the hafnia in 12 of 16 cells. The shift of such a cell is that of two separate faces with the oxide between them, and not of a bonded gate stack. About half of the carbon was free CO₂.", "check_against_measurements": "This method missed its check: for six elements, differences between mean shifts were 0.32 V off, where 0.25 was allowed and predicting no change gives 0.44. That supports a large change's direction, and not its size. The other quantities are unchecked. No measured shift was compared for C. No measured shift was compared for Sn.", "limits": "There is no silicon channel, gate metal or fixed charge, and the layer was put at the interface by hand. The potentials have no explicit long-range electrostatics. PET-MAD's energies favour large dipoles more than r²SCAN's do, so it probably exaggerates differences between layers. The slab's free faces can set its gap. The melt's height is fixed by an assumed volume for each oxide, which the added thickness mostly repeats.", "note": "This is one small glass. Its step scatters from glass to glass by 0.6 to 1.2 V, depending on the layer, so only the mean of many is a prediction. A state's shares are as the DFT code divides it among the atoms, and another division would give other shares.", "zero_of_the_shifts": "The blank only adds HfO₂ to HfO₂, which should shift nothing, yet its vacuum step lies 0.26 ± 0.05 V from that of the stack with no layer, for an unknown cause. So the zero of these shifts is unsure by about that much, and those from the blank were mostly more negative than the measured ones. This layer's mean shift is negative from the blank and positive from the stack with no layer, so the calculation doesn't show which way it moves a threshold.", "threshold_shift_of_all_cells_V": {"mean": -0.036, "standard_error": 0.083, "cells": 109, "mean_from_the_stack_with_no_layer": 0.243}, "r2SCAN": {"vacuum_step_hafnia_less_silica_eV": -1.951, "slab_gap_eV": 3.064, "highest_filled_state_shares": {"O": 0.94, "Si": 0.0, "Hf": 0.03, "Sn": 0.02, "C": 0.0}, "lowest_empty_state_shares": {"O": 0.59, "Si": 0.01, "Hf": 0.05, "Sn": 0.34, "C": 0.0}, "threshold_shift_V": 0.325, "largest_force_left_eV_per_angstrom": 1.585, "dopants": {"C": {"effective_coordination_number": 2.94, "oxygen_bond_angstrom": 1.288, "share_of_its_oxygens_on_Si": 0.0, "share_of_its_oxygens_on_Hf": 0.67}, "Sn": {"effective_coordination_number": 4.55, "oxygen_bond_angstrom": 1.996, "share_of_its_oxygens_on_Si": 0.35, "share_of_its_oxygens_on_Hf": 0.48}}, "Si_O_Si_bridges": 44, "oxygens_on_one_Si": 8, "O_O_bonds": 0}, "structure_from_the_learned_potentials": {"cell_angstrom": [10.5, 10.5, 30.0], "elements": "O Si O O O O O O O O O O O Si Si Si O O Si Si O O O O Si Si O Si Si O Si O Si O O O O Si O Si Si O O O Si O O O O O Si O O O O O O O Si O Si O Si O O Si Si Si Si O O O O Hf O O O Hf O O O Hf O O Hf O O Hf Hf O O Hf O O O O Hf O O O O Hf Hf O Hf O Hf Hf O Hf O O O Hf O O Hf O O Hf O O O Hf Hf O Hf O O O O Hf Hf O O Hf O O O O O Hf O O O O O Sn O O Sn C O O O O Sn Sn C O O O O Sn Sn O O O", "tags": "100110001110111100110010000011100110110001111101011010011110000111001100121121222111221122211111122121222221211212221121221121112212211221112221111111111111111111111111", "positions_angstrom": [[7.911, 8.808, 12.316], [8.002, 7.991, 6.29], [7.133, 3.147, 7.661], [7.799, 6.685, 9.769], [1.419, 4.372, 10.722], [8.863, 3.274, 5.754], [6.727, 7.056, 5.904], [1.797, 2.548, 8.74], [1.87, 6.158, 13.415], [4.102, 6.175, 14.583], [2.56, 9.022, 13.139], [3.029, 1.208, 6.826], [10.052, 10.193, 12.504], [6.505, 9.54, 12.037], [0.113, 3.879, 11.596], [0.253, 6.378, 13.374], [7.755, 9.486, 5.629], [6.931, 1.698, 5.405], [4.883, 4.155, 11.333], [2.944, 10.287, 12.159], [6.109, 5.636, 8.037], [7.339, 0.576, 7.765], [9.44, 3.671, 10.499], [2.779, 5.827, 8.642], [5.842, 5.8, 6.45], [6.678, 1.872, 8.532], [9.803, 2.257, 8.209], [6.895, 0.259, 6.206], [4.815, 9.152, 9.788], [9.208, 4.428, 18.846], [3.129, 5.164, 13.732], [10.271, 7.116, 8.422], [10.006, 3.238, 6.891], [2.104, 0.659, 15.551], [5.416, 2.039, 14.71], [5.298, 10.439, 6.208], [5.903, 5.195, 10.643], [6.346, 2.003, 13.306], [10.113, 4.796, 7.337], [2.876, 5.554, 7.042], [8.895, 7.682, 9.08], [5.675, 3.013, 12.19], [7.809, 2.489, 13.826], [6.218, 9.745, 10.421], [9.444, 8.823, 11.845], [0.332, 2.433, 12.358], [8.03, 8.326, 7.875], [3.884, 3.644, 10.126], [1.516, 6.285, 6.457], [5.484, 8.443, 12.64], [0.233, 0.924, 11.706], [4.183, 9.732, 8.374], [6.45, 0.512, 12.707], [0.881, 2.665, 6.242], [4.234, 6.1, 6.319], [9.425, 8.71, 10.222], [3.757, 9.6, 10.927], [1.709, 0.435, 11.361], [2.451, 4.092, 9.503], [3.01, 3.944, 6.849], [10.464, 6.344, 6.998], [6.355, 4.455, 5.634], [4.367, 0.51, 7.412], [2.725, 3.781, 14.431], [7.506, 2.072, 9.887], [6.227, 6.312, 9.511], [2.219, 2.569, 7.16], [7.271, 3.165, 6.049], [9.129, 2.298, 9.69], [5.164, 7.561, 9.602], [9.401, 7.14, 5.992], [5.075, 1.674, 8.314], [0.3, 9.944, 20.491], [9.168, 10.05, 24.168], [3.922, 9.916, 20.813], [7.651, 9.854, 20.306], [5.667, 8.587, 22.774], [9.193, 5.899, 20.435], [2.168, 0.81, 22.588], [2.168, 3.335, 22.776], [7.418, 0.844, 24.543], [7.223, 8.092, 18.943], [10.466, 9.576, 17.532], [7.487, 4.636, 20.662], [7.417, 7.468, 23.064], [3.916, 6.095, 24.535], [5.495, 6.932, 19.036], [3.903, 3.199, 18.988], [2.168, 10.052, 24.169], [3.919, 8.903, 24.595], [9.166, 0.804, 22.584], [5.846, 1.464, 16.791], [4.105, 2.528, 16.917], [7.25, 0.243, 15.641], [5.68, 4.151, 18.949], [7.418, 7.145, 20.849], [7.509, 3.189, 19.197], [3.918, 0.844, 24.539], [2.168, 8.585, 22.777], [4.545, 10.385, 16.973], [5.668, 6.061, 22.582], [2.155, 5.738, 20.471], [3.917, 2.22, 23.068], [9.167, 3.33, 22.779], [5.668, 4.804, 24.164], [7.414, 3.654, 24.594], [3.916, 7.471, 23.066], [0.334, 3.238, 19.318], [7.416, 8.902, 24.591], [3.886, 8.354, 19.335], [3.792, 1.934, 20.59], [0.419, 3.651, 24.594], [9.214, 1.857, 19.004], [5.668, 10.053, 24.168], [9.169, 8.582, 22.776], [0.415, 6.092, 24.544], [5.761, 0.362, 20.44], [3.829, 7.144, 20.979], [9.171, 6.054, 22.583], [2.185, 0.52, 20.432], [2.162, 6.059, 22.585], [3.918, 3.654, 24.594], [0.385, 4.674, 20.749], [9.155, 0.598, 20.544], [0.417, 7.465, 23.069], [2.107, 7.057, 18.938], [5.663, 5.63, 20.493], [2.294, 9.613, 18.96], [0.418, 8.901, 24.595], [7.417, 6.095, 24.535], [7.362, 2.795, 17.045], [2.167, 4.803, 24.167], [7.416, 2.217, 23.069], [0.465, 7.193, 20.952], [3.885, 4.619, 20.606], [0.418, 2.216, 23.068], [5.667, 3.337, 22.773], [10.282, 2.332, 16.326], [5.86, 1.61, 18.83], [0.492, 1.984, 20.955], [5.67, 0.811, 22.587], [9.168, 4.802, 24.168], [0.415, 0.842, 24.539], [7.388, 1.919, 20.915], [3.582, 0.973, 13.072], [9.318, 7.434, 19.019], [1.656, 1.65, 18.64], [8.628, 6.754, 15.906], [2.116, 4.195, 18.89], [5.61, 9.379, 19.098], [4.04, 7.968, 13.829], [4.4, 9.213, 16.484], [10.29, 6.778, 14.872], [7.606, 9.543, 17.428], [9.844, 1.052, 10.383], [10.298, 7.563, 12.386], [0.833, 0.743, 17.023], [3.365, 1.969, 14.836], [7.689, 9.65, 16.163], [7.416, 6.796, 17.37], [3.929, 8.257, 17.128], [3.904, 4.946, 12.336], [8.357, 4.944, 15.23], [8.628, 3.062, 15.534], [0.579, 8.425, 19.141], [4.802, 9.105, 15.254], [10.222, 4.965, 12.725], [8.183, 8.741, 15.387]]}, "structure_after_r2SCAN": {"cell_angstrom": [10.5, 10.5, 30.0], "elements": "O Si O O O O O O O O O O O Si Si Si O O Si Si O O O O Si Si O Si Si O Si O Si O O O O Si O Si Si O O O Si O O O O O Si O O O O O O O Si O Si O Si O O Si Si Si Si O O O O Hf O O O Hf O O O Hf O O Hf O O Hf Hf O O Hf O O O O Hf O O O O Hf Hf O Hf O Hf Hf O Hf O O O Hf O O Hf O O Hf O O O Hf Hf O Hf O O O O Hf Hf O O Hf O O O O O Hf O O O O O Sn O O Sn C O O O O Sn Sn C O O O O Sn Sn O O O", "tags": "100110001110111100110010000011100110110001111101011010011110000111001100121121222111221122211111122121222221211212221121221121112212211221112221111111111111111111111111", "positions_angstrom": [[7.99, 9.012, 12.282], [8.002, 7.991, 6.29], [7.133, 3.147, 7.661], [7.804, 6.696, 9.776], [1.42, 4.39, 10.698], [8.863, 3.274, 5.754], [6.727, 7.056, 5.904], [1.797, 2.548, 8.74], [1.832, 6.252, 13.377], [4.158, 6.176, 14.378], [2.652, 9.033, 13.017], [3.029, 1.208, 6.826], [10.264, 10.1, 12.474], [6.564, 9.545, 11.837], [0.173, 3.816, 11.598], [0.204, 6.3, 13.438], [7.755, 9.486, 5.629], [6.931, 1.698, 5.405], [4.816, 4.212, 11.204], [2.937, 10.274, 11.973], [6.109, 5.636, 8.037], [7.339, 0.576, 7.765], [9.468, 3.625, 10.534], [2.779, 5.827, 8.642], [5.842, 5.8, 6.45], [6.678, 1.872, 8.532], [9.803, 2.257, 8.209], [6.895, 0.259, 6.206], [4.884, 9.114, 9.702], [8.675, 4.321, 18.158], [3.089, 5.238, 13.572], [10.271, 7.116, 8.422], [10.006, 3.238, 6.891], [1.609, 0.841, 14.88], [5.298, 1.905, 14.406], [5.298, 10.439, 6.208], [5.92, 5.214, 10.62], [6.25, 1.989, 13.04], [10.113, 4.796, 7.337], [2.876, 5.554, 7.042], [8.895, 7.682, 9.08], [5.537, 3.034, 12.028], [7.712, 2.524, 13.518], [6.341, 9.669, 10.212], [9.506, 8.792, 11.848], [0.484, 2.334, 12.247], [8.03, 8.326, 7.875], [3.887, 3.671, 9.982], [1.516, 6.285, 6.457], [5.656, 8.328, 12.417], [0.311, 0.839, 11.584], [4.183, 9.732, 8.374], [6.304, 0.527, 12.396], [0.881, 2.665, 6.242], [4.234, 6.1, 6.319], [9.487, 8.668, 10.227], [3.915, 9.594, 10.891], [1.718, 0.286, 11.051], [2.426, 4.125, 9.456], [3.01, 3.944, 6.849], [10.464, 6.344, 6.998], [6.355, 4.455, 5.634], [4.367, 0.51, 7.412], [2.648, 3.85, 14.214], [7.497, 2.089, 9.886], [6.244, 6.314, 9.492], [2.219, 2.569, 7.16], [7.271, 3.165, 6.049], [9.124, 2.282, 9.694], [5.148, 7.523, 9.537], [9.401, 7.14, 5.992], [5.075, 1.674, 8.314], [-0.219, 9.792, 19.817], [8.651, 9.904, 23.507], [3.383, 9.744, 20.201], [7.111, 9.736, 19.67], [5.15, 8.441, 22.114], [8.691, 5.741, 19.73], [1.65, 0.664, 21.927], [1.651, 3.189, 22.116], [6.901, 0.698, 23.883], [6.596, 8.028, 18.306], [9.994, 9.585, 16.919], [6.993, 4.528, 20.056], [6.9, 7.322, 22.404], [3.399, 5.948, 23.875], [4.917, 6.837, 18.46], [3.404, 3.03, 18.35], [1.651, 9.906, 23.509], [3.402, 8.756, 23.935], [8.649, 0.658, 21.924], [5.691, 1.073, 16.273], [3.854, 2.376, 16.424], [7.345, 0.245, 15.016], [5.169, 4.023, 18.358], [7.019, 7.046, 20.113], [6.984, 3.055, 18.625], [3.401, 0.698, 23.879], [1.651, 8.439, 22.116], [3.869, 10.418, 16.414], [5.151, 5.915, 21.922], [1.648, 5.578, 19.795], [3.4, 2.073, 22.408], [8.65, 3.184, 22.119], [5.151, 4.657, 23.504], [6.898, 3.508, 23.934], [3.399, 7.324, 22.406], [-0.167, 3.093, 18.566], [6.9, 8.756, 23.93], [3.337, 8.23, 18.719], [3.355, 1.763, 19.987], [-0.098, 3.505, 23.934], [8.684, 1.743, 18.436], [5.152, 9.907, 23.507], [8.652, 8.435, 22.116], [-0.102, 5.946, 23.884], [5.227, 0.241, 19.836], [3.278, 6.986, 20.341], [8.654, 5.908, 21.923], [1.678, 0.393, 19.81], [1.645, 5.912, 21.925], [3.401, 3.507, 23.933], [-0.135, 4.529, 20.029], [8.643, 0.452, 19.91], [-0.1, 7.319, 22.409], [1.624, 6.938, 18.293], [5.123, 5.474, 19.848], [1.774, 9.515, 18.298], [-0.099, 8.755, 23.935], [6.9, 5.949, 23.875], [6.951, 2.654, 16.534], [1.65, 4.656, 23.507], [6.899, 2.071, 22.409], [-0.144, 7.075, 20.229], [3.362, 4.462, 19.992], [-0.099, 2.07, 22.408], [5.15, 3.19, 22.113], [10.007, 2.479, 16.244], [5.459, 1.47, 18.262], [0.007, 1.845, 20.275], [5.153, 0.664, 21.927], [8.651, 4.656, 23.507], [-0.102, 0.696, 23.879], [6.877, 1.778, 20.32], [3.446, 1.064, 12.795], [8.986, 7.171, 17.961], [1.342, 1.564, 18.062], [8.549, 6.729, 15.939], [1.642, 4.09, 18.225], [5.028, 9.304, 18.428], [4.161, 7.92, 13.539], [4.014, 9.212, 15.998], [10.272, 6.648, 14.963], [6.969, 9.66, 16.881], [9.763, 0.99, 10.385], [10.137, 7.44, 12.454], [0.514, 0.661, 16.44], [3.182, 1.997, 14.533], [7.537, 9.644, 15.659], [6.778, 6.848, 16.764], [3.424, 8.227, 16.488], [3.802, 5.052, 12.133], [8.147, 5.016, 15.054], [8.396, 3.14, 15.25], [0.105, 8.311, 18.44], [4.87, 9.077, 15.002], [10.288, 4.829, 12.806], [8.169, 8.671, 15.149]]}, "run_times": ["melt and quench of 2 cells with the learned potential PET-MAD, 64 runs (168 atoms): 2,251 to 5,944 s each on 4 vCPUs (AMD EPYC, Intel Xeon).", "r²SCAN relaxation, 119 runs (168 atoms): 182 to 920 s each on 16 vCPUs (AMD EPYC, Intel Xeon).", "HSE06 single point, 4 runs (168 atoms): 528 to 928 s each on 16 vCPUs (AMD EPYC, Intel Xeon)."]}